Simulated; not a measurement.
{"material": "amorphous Hf₆₂Zr₃₈ oxynitride with 47% N", "nominal_atomic_percent": {"Hf": 23.67, "N": 29.06, "O": 32.77, "Zr": 14.51}, "how_its_cells_were_made": "The learned potential PET-MAD-S 1.6 cooled 6 melts of about 99 atoms (starting temperature 4400 to 4500 K) at 97 to 290 K/ps, with its pressure corrected to DFT's, to 45% of their starting temperature, and then to 300 K in a few ps. VASP, in r²SCAN+rVV10 without spin, then relaxed each glass's atoms and volume at 0 K. Springs kept the hot anions from pairing. So fast a quench leaves more disorder than a real glass has, and the composition may really crystallise or unmix.", "remarks": ["Some of these results are doubtful; see the notes after them."], "cell": "Number 5 of 5. One cell's values scatter about the glass's.", "atoms_in_the_cell": {"Hf": 23, "N": 28, "O": 32, "Zr": 14}, "structure": {"method": "A learned potential's quench, last relaxed in r²SCAN+rVV10 by our DFT code.", "cubic_cell_side_angstrom": 10.771, "positions_angstrom": {"Hf": [[6.43, 1.35, 3.54], [7.06, 3.23, 6.23], [9.94, 1.28, 0.41], [3.83, 2.05, 5.87], [7.94, 5.51, 9.28], [2.81, 9.98, 7.28], [1.3, 9.34, 2.47], [1.96, 7.36, 9.89], [2.21, 4.14, 4.05], [0.55, 0.38, 5.42], [6.83, 10.49, 0.71], [3.35, 6.84, 2.63], [8.13, 6.15, 1.51], [4.64, 6.92, 5.55], [1.77, 2.6, 9.98], [4.16, 4.93, 10.73], [9.25, 10.68, 3.11], [0.1, 6.45, 3.86], [10.66, 7.58, 6.86], [3.96, 10.14, 4.06], [3.56, 9.81, 0.33], [7.03, 3.0, 0.57], [3.79, 1.75, 1.72]], "N": [[8.03, 7.28, 10.52], [8.85, 9.37, 7.23], [0.0, 4.38, 3.49], [2.79, 10.66, 2.39], [0.44, 2.81, 0.8], [4.03, 8.58, 6.68], [7.73, 4.17, 2.19], [2.97, 9.2, 9.25], [8.07, 1.26, 1.94], [4.54, 8.21, 3.75], [2.4, 8.22, 1.05], [7.51, 1.53, 7.57], [6.42, 6.78, 8.14], [7.99, 4.54, 4.82], [6.13, 4.45, 10.03], [0.81, 9.5, 6.93], [5.46, 10.62, 2.46], [2.59, 0.35, 5.4], [9.96, 6.91, 1.97], [10.49, 10.26, 1.5], [3.87, 5.48, 4.14], [3.89, 6.54, 9.52], [0.27, 1.12, 9.48], [2.31, 3.37, 5.95], [5.91, 5.24, 5.96], [8.31, 4.26, 7.62], [5.87, 1.34, 10.61], [8.52, 10.09, 10.11]], "O": [[4.75, 5.76, 1.64], [5.38, 0.41, 5.16], [5.56, 2.77, 2.2], [9.17, 4.93, 0.04], [7.95, 9.11, 1.99], [7.91, 1.82, 4.92], [3.21, 3.94, 8.88], [9.47, 7.16, 5.19], [1.63, 5.48, 10.67], [1.08, 6.63, 8.18], [2.96, 0.96, 10.7], [0.09, 8.57, 9.67], [10.3, 1.46, 3.95], [3.15, 3.34, 0.73], [3.84, 0.95, 7.69], [10.73, 9.7, 4.17], [7.69, 10.15, 4.33], [1.7, 7.79, 3.74], [6.64, 7.84, 5.44], [1.79, 5.57, 2.48], [5.28, 2.96, 7.36], [5.46, 9.17, 10.53], [6.24, 9.93, 7.99], [5.51, 2.89, 4.71], [8.58, 2.43, 10.11], [10.2, 1.18, 6.91], [9.03, 6.85, 7.9], [3.13, 2.5, 3.48], [0.53, 3.6, 8.49], [0.92, 5.97, 5.76], [6.87, 6.61, 3.05], [3.54, 5.88, 6.97]], "Zr": [[5.96, 4.69, 3.62], [5.04, 4.98, 7.93], [1.81, 4.81, 7.38], [9.58, 8.61, 0.49], [7.74, 8.53, 8.76], [7.8, 6.22, 6.17], [9.47, 2.61, 8.26], [4.76, 8.15, 8.65], [5.71, 1.21, 8.58], [0.25, 4.82, 1.17], [10.35, 10.26, 8.47], [6.6, 8.54, 3.53], [9.07, 3.29, 3.61], [7.5, 10.62, 6.38]]}}, "density": {"method": "The volume that VASP's r²SCAN+rVV10 gave after the learned potential's quench.", "known_error": "It was 4% from the measured density (root mean square) in 45 oxide glasses and dense films.", "g_per_cm3": 8.35}, "thermal_conductivity": {"method": "Calculated by the harmonic theory of Allen and Feldman, in r²SCAN+rVV10 without spin, by our plane-wave PAW DFT code. That relaxed the cell's atoms again at its volume, to 0.003 eV/Å, and found its force constants by perturbation theory, at 500 eV and Γ. They were interpolated to 4×4×4 wavevectors, with the long-ranged forces of the Born charges. A mode's diffusivity sums its couplings to the others by the heat flux, and we gave that sum's delta function a Gaussian's standard deviation of 1.2 meV, which is four spacings of the lower half of the modes. The modes have Bose–Einstein statistics, and the structure is frozen at every temperature. Anharmonicity, the long free paths of sound waves, any electrons' heat and a film's interfaces are left out.", "known_error": "It usually reads low, and it failed its check on films. For about 55 bulk oxide glasses at room temperature, it gave a median 0.8 of the measured value, and 0.65 to 1.1 for eight in ten. About a quarter of those were measured as diffusivities, which we multiplied by our own heat capacities. For 19 oxide and nitride films the median was 0.8 too, but that range was 0.5 to 1.6, and it predicted the changes between one laboratory's films no better than assuming none. In–Zn and In–Ga–Zn oxides read 0.45 to 0.75, and no oxide of Hf or Zr could be checked. Other temperatures are nearly unchecked, and the cold values can be much lower still, as Si₃N₄'s was at 100 K.", "at_300_k_w_per_m_k": 0.828, "along_x_y_and_z_at_300_k_w_per_m_k": [0.768, 0.847, 0.869], "by_temperature_w_per_m_k": {"100 K": 0.406, "150 K": 0.56, "200 K": 0.678, "250 K": 0.765, "300 K": 0.828, "400 K": 0.907, "500 K": 0.952, "600 K": 0.978}}, "dielectric_response": {"method": "Perturbation theory in r²SCAN+rVV10 by our DFT code, on a shifted 2×2×2 mesh, with the ions' part from the harmonic modes at Γ. One soft mode can dominate that part in a cell.", "known_error": "These weren't themselves checked against measurements. In 356 oxide cells both constants were a median 2% above those of a method in VASP, whose static constant erred by about 25% against measured oxides. That one was 1.6 to 1.8 times too high for five of nine films with much La or Zr, and only 0.4 to 0.6 of the four highest measured constants, those of Nb₂O₅, SrTa₂O₆, LaLuO₃ and a bismuth borate.", "electronic_dielectric_constant": 6.24, "static_dielectric_constant": 27.2, "mean_born_charges_e": {"Hf": 4.93, "N": -3.4, "O": -2.77, "Zr": 5.03}}, "notes_on_the_results": {"remarks": ["2 of the 6 melts showed Bragg peaks at first, and ended amorphous only when cooled again, faster.", "1 of the 6 melts ended with crystallites or stacked layers, and is left out."]}, "run_times": ["r²SCAN+rVV10 relaxation, perturbation theory with a field and Allen–Feldman sums in our DFT code (97 atoms): 759 s on 16 vCPUs (AMD EPYC)."]}